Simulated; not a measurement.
{"formula": "Sr2Ag4InGe3", "space_group": "P-4m2", "property": "optical response and colour of a metal", "method": {"name": "r²SCAN", "program": "dft", "known_error": "In our tests on 21 metals, its reflectance near 633 nm missed the measured one by 4 percentage points in the median, but by 19 to 28 in copper, TiN and AuAl₂, and in an earlier test by 38 in VN."}, "notes": ["The spectrum is that of independent particles, without local fields or spin–orbit coupling. The free electrons' damping isn't calculated, but taken as 0.1 eV. The transitions between bands are smeared by 0.1 eV, and their lifetimes, which would smooth peaks and dips, are left out.", "A reflectance is a flat surface's at normal incidence, and the colour is that of its mirror reflection in daylight. They and ε are means over polarisations. The film is free-standing and has that mean ε, and the sunlight is AM1.5G. The sphere is far smaller than the wavelength, and a value for a range is a mean over photon energy. The dip is the lowest clear local minimum from 390 to 750 nm, and its place is only rough.", "r²SCAN puts the filled d bands of Ag too high, so any transitions from them begin too low, in a true metal by some tenths of an eV.", "The lowest plasmon is taken as the first energy at which ε₁ rises through zero with an ε₂ under 2, or under 5 if that zero is sharp. The strongest peak of energy loss can lie far higher. Over 8 eV ε₁ often grazes zero, so the plasmon can be many eV wide, and another zero could have counted. Its energy hasn't been tested against measurement."], "structure": {"cell": {"a": 4.445, "c": 11.383}, "sites": [["Sr", "2g", 0, 0.5, 0.2372], ["Ag", "1a", 0, 0, 0], ["Ag", "1b", 0.5, 0.5, 0], ["Ag", "2g", 0, 0.5, 0.6452], ["In", "1c", 0.5, 0.5, 0.5], ["Ge", "1d", 0, 0, 0.5], ["Ge", "2g", 0, 0.5, 0.8708]], "relaxed_in": "r²SCAN", "starting_structure": "a calculated one from the Alexandria database"}, "values": {"unscreened_plasma_energy_of_free_electrons_eV": 4.9, "least_unscreened_plasma_energy_over_polarisations_eV": 4.19, "polarisation_of_plasmon_and_onset": "across c", "lowest_plasmon_eV": 12.23, "interband_onset_eV": null, "reflectance_percent": {"450 nm": 34, "550 nm": 53, "633 nm": 68, "650 nm": 68}, "permittivity_at_633_nm": {"ε1": -9.2, "ε2": 8.5}, "dip_in_reflectance": {"wavelength_nm": 460, "reflectance_percent": 34}, "interband_ε2": {"0.5 eV": 82, "0.75 eV": 41, "1 eV": 24, "1.25 eV": 21, "1.5 eV": 15, "2 eV": 7.6, "3 eV": 9.1, "5 eV": 5.3}, "plasmonic_quality_−ε1/ε2_at_633_nm": 1.1, "colour_CIELAB": {"L*": 78, "a*": 8, "b*": 21, "C*": 23}, "sunlight_absorbed_by_an_opaque_piece_percent": 36, "daylight_through_a_10_nm_film_percent": 51, "width_of_hyperbolic_range_eV": 0.0, "absorption_of_a_small_sphere_in_water_um2_per_um3": {"400 to 700 nm": 29, "700 to 1350 nm": 5.3}, "mean_interband_ε2_from_800_to_2500_nm": 31}, "ground_state": {"method": "r²SCAN", "program": "dft", "energy_above_hull_meV_per_atom": 78, "magnetic_order": "none"}, "notes_on_the_results": {"notes": ["The free electrons' plasma energy is 4.90 eV (5.2 across c and 4.2 along c). The plasmon is given for light polarised across c, where the crystal conducts best. That polarisation's ε₁ first rises through zero at 2.64 eV, but with an ε₂ of 6.3 that is too damped to count as a plasmon. The lowest zero that is sharp, or has little loss, is the plasmon at 12.23 eV.", "Up to 8 eV, the mean ε₂ of the transitions between bands has a local peak of 9.7 at 3.2 eV. For light polarised across c, the ε₂ of the transitions between bands is already over 1 at 0.3 eV, the lowest energy that is looked at, so no onset is given. A clear window, in which it stays under 1 just above the plasmon, is looked for only where the plasmon lies under 5 eV.", "At 633 nm, depending on the polarisation, it reflects 70% across c and 63% along c, a contrast of 7 points.", "Between 0.5 and 5 eV, a small sphere of it in water absorbs with its most prominent peak at 2.34 eV, where its cross-section for each volume is 43 μm² per μm³ and ε is −3.6 + 5.7i for the polarisation that absorbs most. By 5 eV that cross-section has risen further, to 92. The sphere's plasmon needs ε₁ near −3.5 and a small ε₂.", "From 3.25 eV to 4.16 eV, ε₁ is negative for one polarisation and positive for another, and that is the widest of several such stretches. But to count as hyperbolic it has to be larger in size than ε₂ in both, and no such range is 0.05 eV wide. Within that stretch it comes nearest at 3.68 eV, where ε is −2.0 + 9.9i across c and 1.7 + 9.1i along c."]}, "run_times": {"this_property": ["r²SCAN single point with independent-particle optics (10 atoms, 256 k-points, 128-point k-mesh for the optics, 152 bands, k·p interpolation between the k-points): 1.9 min on 4 vCPUs (AMD EPYC)."]}}